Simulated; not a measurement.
{"reaction": "Zr(NMe2)2(OiPr)2 → Zr(NMe2)(OiPr)2 + NMe2", "what": "Loss of NMe2 from bis(dimethylamido)diisopropoxozirconium as a radical, in the gas", "ligands": {"NMe2": "dimethylamido", "OiPr": "isopropoxo"}, "about": "Each species is calculated as one uncharged molecule in vacuum, in its lowest form found, whatever its form in a real solid, liquid or vapour. Molecules are chosen to fill series, and some have never been made.", "series": ["Loss of NMe2 from M(NMe2)2(OiPr)2 as a radical, in the gas", "Loss of NMe2 from Zr(NMe2)2Z2 as a radical, in the gas", "Loss of NMe2 from Zr(NMe2)ₙ(OiPr)₄₋ₙ as a radical, in the gas"], "method": {"program": "The DFT code, in Gaussian basis sets, with all electrons and scalar relativity (X2C).", "structures": "Shapes, conformers and spins were searched with the learned potential OrbMol-v2. The lowest few of each spin were then relaxed in PBE0-D3(BJ), which also gave the harmonic vibrations. That used x2c-TZVPPall on C and H, and the energies' basis on other atoms.", "energies": "Single points on those structures, each with a search for lower electronic states, in x2c-TZVPPall (quadruple zeta from K on) with added diffuse functions, and with no counterpoise correction. Open shells are unrestricted, and so is a singlet where that lowers it. Each species has the spin that is lowest in ωB97M-V, which is the main method. ωB97M(2) is a double hybrid. Its second-order term can fail badly for a partly filled d shell, above all in the first row.", "CCSD(T)": "On restricted Hartree–Fock orbitals, in x2c-TZVPPall, plus MP2's change on going to x2c-QZVPPall with added diffuse functions. Hf to Hg instead have cc-pwCVTZ-PP and cc-pwCVQZ-PP, with core potentials. The valence is correlated, with any shells just under it, and the rest is frozen. It isn't extrapolated to a complete basis.", "thermal_terms": "An ideal gas at 1 bar, of rigid rotors with PBE0-D3(BJ)'s unscaled harmonic vibrations. The entropy of modes under about 100 cm⁻¹ is damped by Grimme's formula. Only one conformer counts, so entropies and free energies of floppy molecules are rough. All the methods share these terms, and the spin–orbit shift.", "charges_and_bond_orders": "Intrinsic charges and spin populations come from the DFT code's own form of intrinsic atomic orbitals, and bond orders are Wiberg–Mayer indices in similar orbitals.", "spin_orbit_coupling": "Its shift is that of self-consistent two-component PBE0, in a triple-zeta basis with spin–orbit core potentials on heavy atoms. A light degenerate radical has its first-order lowering instead, and a free F, Cl or Br atom has its hydride's shift plus that lowering (an atom's from the DFT code's built-in PBE atom)."}, "check_against_measurements": "This reaction counts as unchecked, as the check had too few cases like it. On 30 measured transition metals' bond enthalpies (nearly all to F, Cl or methyl, and none of them to Zr or Hf), ωB97M-V is off by a mean of 18 kJ/mol (4.8%), and passes the marks that were set beforehand.", "check_of_the_search": "Of 139 random reactions that were searched again, with 2.5 times the effort and other random starts, 0 of 263 species and 2 of 32 saddles came out over 4 kJ/mol lower. The largest fall in a barrier was 41 kJ/mol (13%). The reaction enthalpies moved by a mean of 0.1 kJ/mol (0.04%). That leaves out 1 whose repeat hadn't ended.", "products_less_reactants": {"enthalpy_at_298_K_kJ_per_mol": {"ωB97M-V": 358.1, "PBE0-D3(BJ)": 344.3, "r²SCAN-D4": 332.5, "ωB97M(2)": 359.7, "CCSD(T)": 361.8}, "agreement": "The 5 values agree on its sign. They span 29 kJ/mol, or 8% of ωB97M-V's.", "its_parts_kJ_per_mol": {"ωB97M-V electronic energy": 367.3, "spin–orbit shift": 0.0, "PBE0-D3(BJ) zero-point energy": -10.4, "heating to 298 K": 1.1}, "PBE0-D3(BJ)_entropy_at_298_K_J_per_mol_K": 190, "ωB97M-V_Gibbs_energy_at_1_bar_kJ_per_mol": {"298 K": 301, "500 K": 262, "700 K": 222}, "D3(BJ)_dispersion's_part_of_PBE0's_value_kJ_per_mol": 22.8}, "the_broken_bond_in_PBE0-D3(BJ)": {"ligand": "NMe2", "distances_Å": {"Zr–N": 2.05}, "bond_order": 0.92, "relaxed_force_constant_N_per_m": 283, "ligand's_intrinsic_charge_e": -0.37, "ligand's_Bader_charge_e": -0.61, "electronic_energy_to_part_the_unrelaxed_fragments_kJ_per_mol": 383, "their_relaxation_afterwards_kJ_per_mol": {"the rest": -29, "the ligand": -1}}, "ceilings_on_the_rate": {"method": "A rough ceiling, as no path was searched: the equilibrium constant, times the rate at which the two products would rejoin if every collision of hard spheres 5 Å across did so, and at most kT/h. A barrier to rejoining, a change of spin or the need to line up makes the real rate lower, perhaps by powers of ten. It's the forward rate alone, in the high-pressure limit, so a small molecule at a reactor's pressure can be far slower, and a surface far faster. The rates aren't checked against measurements, and an error of 10 kJ/mol changes one 8-fold at 300 °C. The methods share their entropies, whose error can be tenfold too, and isn't in the spread.", "200 °C": {"log10_of_the_rate_per_s": {"ωB97M-V": -19.7, "PBE0-D3(BJ)": -18.2, "r²SCAN-D4": -16.9, "ωB97M(2)": -19.9, "CCSD(T)": -20.1}, "spread_across_methods_in_powers_of_ten": 3.2, "in_ωB97M-V": {"set_by": "the products' parting", "ΔH_kJ_per_mol": 356, "log10_of_the_prefactor_of_exp(−ΔH/RT)_per_s": 19.7}}, "300 °C": {"log10_of_the_rate_per_s": {"ωB97M-V": -12.8, "PBE0-D3(BJ)": -11.5, "r²SCAN-D4": -10.5, "ωB97M(2)": -12.9, "CCSD(T)": -13.1}, "spread_across_methods_in_powers_of_ten": 2.7, "in_ωB97M-V": {"set_by": "the products' parting", "ΔH_kJ_per_mol": 355, "log10_of_the_prefactor_of_exp(−ΔH/RT)_per_s": 19.6}}, "400 °C": {"log10_of_the_rate_per_s": {"ωB97M-V": -7.9, "PBE0-D3(BJ)": -6.9, "r²SCAN-D4": -6.0, "ωB97M(2)": -8.1, "CCSD(T)": -8.2}, "spread_across_methods_in_powers_of_ten": 2.3, "in_ωB97M-V": {"set_by": "the products' parting", "ΔH_kJ_per_mol": 354, "log10_of_the_prefactor_of_exp(−ΔH/RT)_per_s": 19.5}}}, "species": [{"species": "Zr(NMe2)2(OiPr)2", "name": "bis(dimethylamido)diisopropoxozirconium", "formula": "C10H26N2O2Zr", "spin": "singlet", "starts_relaxed": {"by the learned potential": 48, "by DFT, until clearly higher": 2}, "in_PBE0-D3(BJ)": {"bonds_to_the_centre": [{"ligand": "NMe2", "count": 1, "distances_Å": {"Zr–N": 2.039}, "bond_order": 0.97, "relaxed_force_constant_N_per_m": 290, "ligand's_intrinsic_charge_e": -0.33}, {"ligand": "NMe2", "count": 1, "distances_Å": {"Zr–N": 2.05}, "bond_order": 0.92, "relaxed_force_constant_N_per_m": 283, "ligand's_intrinsic_charge_e": -0.37}, {"ligand": "OiPr", "count": 2, "distances_Å": {"Zr–O": 1.938}, "bond_order": 0.96, "relaxed_force_constant_N_per_m": 328, "ligand's_intrinsic_charge_e": -0.39}], "angles_degrees": {"N–Zr–N": [106], "N–Zr–O": [108, 109, 110, 112], "O–Zr–O": [113]}, "centre's_charge_e": {"intrinsic": 1.49, "Bader": 2.51}, "dipole_moment_D": 0.29, "highest_filled_level_eV": -5.87, "orbital_gap_eV": 5.58, "zero_point_energy_kJ_per_mol": 939.5, "entropy_at_298_K_J_per_mol_K": 684, "strongest_harmonic_infrared_bands_[cm⁻¹,km/mol]": [[1199, 462], [1224, 284], [2959, 269], [2969, 225], [2992, 216]], "atoms_Å": "Zr 0.000 0.000 0.000; C 2.234 0.031 2.215; N 1.839 -0.218 0.854; C 2.946 -0.603 0.015; H 2.667 -0.865 2.682; H 2.989 0.828 2.283; H 1.374 0.337 2.815; H 3.417 -1.533 0.365; H 3.728 0.170 -0.018; H 2.616 -0.775 -1.015; C -1.891 -2.058 -1.099; N -0.681 -1.904 -0.332; C -0.139 -3.167 0.090; H -2.283 -1.085 -1.419; H -1.729 -2.651 -2.011; H -2.687 -2.554 -0.523; H -0.844 -3.723 0.727; H 0.779 -3.017 0.662; H 0.099 -3.816 -0.766; C -2.398 0.213 3.176; C -2.338 1.142 1.978; C -3.550 0.983 1.078; O -1.166 0.906 1.255; H -3.286 0.409 3.781; H -2.431 -0.826 2.840; H -1.516 0.343 3.805; H -2.305 2.180 2.338; H -3.472 1.642 0.212; H -3.621 -0.049 0.724; H -4.471 1.225 1.613; C 1.516 1.008 -3.634; C 0.163 1.345 -3.034; C -0.976 0.749 -3.840; O 0.103 0.895 -1.716; H 2.318 1.433 -3.029; H 1.604 1.400 -4.649; H 1.649 -0.076 -3.671; H 0.049 2.438 -3.025; H -0.968 1.124 -4.866; H -1.937 1.004 -3.389; H -0.886 -0.339 -3.868"}}, {"species": "Zr(NMe2)(OiPr)2", "name": "(dimethylamido)diisopropoxozirconium", "formula": "C8H20NO2Zr", "spin": "doublet", "⟨S²⟩_in_ωB97M-V": 0.752, "starts_relaxed": {"by the learned potential": 40, "by DFT, until clearly higher": 2}, "in_PBE0-D3(BJ)": {"bonds_to_the_centre": [{"ligand": "NMe2", "count": 1, "distances_Å": {"Zr–N": 2.034}, "bond_order": 1.01, "relaxed_force_constant_N_per_m": 290, "ligand's_intrinsic_charge_e": -0.32}, {"ligand": "OiPr", "count": 2, "distances_Å": {"Zr–O": 1.927}, "bond_order": 1.0, "relaxed_force_constant_N_per_m": 358, "ligand's_intrinsic_charge_e": -0.38}], "angles_degrees": {"N–Zr–O": [116], "O–Zr–O": [128]}, "centre's_charge_e": {"intrinsic": 1.09, "Bader": 1.96}, "centre's_intrinsic_spin_population": 1.06, "dipole_moment_D": 0.51, "highest_filled_level_eV": -4.13, "orbital_gap_eV": 3.11, "zero_point_energy_kJ_per_mol": 726.3, "entropy_at_298_K_J_per_mol_K": 594, "strongest_harmonic_infrared_bands_[cm⁻¹,km/mol]": [[1046, 237], [1180, 183], [1197, 329], [1223, 222], [2975, 237]], "atoms_Å": "Zr 0.000 0.000 0.000; C -2.932 0.702 -0.639; N -2.020 0.009 0.239; C -2.711 -0.688 1.297; H -2.389 1.218 -1.435; H -3.640 0.009 -1.114; H -3.522 1.454 -0.096; H -3.411 -1.435 0.898; H -3.292 0.004 1.924; H -2.004 -1.210 1.946; C 0.284 2.056 -3.608; C 1.317 1.561 -2.613; C 2.281 0.570 -3.239; O 0.671 0.976 -1.520; H -0.397 2.762 -3.131; H -0.301 1.217 -3.991; H 0.764 2.557 -4.452; H 1.890 2.422 -2.245; H 2.819 1.023 -4.073; H 3.010 0.228 -2.502; H 1.734 -0.300 -3.610; C 2.796 -2.602 1.183; C 1.859 -1.804 2.070; C 1.054 -2.696 2.996; O 0.992 -1.038 1.285; H 2.224 -3.295 0.561; H 3.361 -1.938 0.526; H 3.504 -3.178 1.782; H 2.457 -1.115 2.680; H 1.711 -3.272 3.651; H 0.449 -3.394 2.412; H 0.387 -2.097 3.617"}}, {"species": "NMe2", "name": "dimethylaminyl radical", "formula": "C2H6N", "smiles": "C[N]C", "spin": "doublet", "⟨S²⟩_in_ωB97M-V": 0.754}], "run_times": ["search over shapes, conformers and spins, with the learned potential OrbMol-v2, 3 runs (9 to 41 atoms): 11 to 741 s each on 4 vCPUs (AMD EPYC).", "PBE0-D3(BJ) relaxations and vibrations, in the DFT code, 2 runs (32 to 41 atoms): 767 to 1,045 s each on 16 vCPUs (AMD EPYC).", "single points in four functionals, with PBE0's charges and bond orders, in the DFT code, 2 runs (32 to 41 atoms): 396 to 449 s each on 16 vCPUs (AMD EPYC).", "PBE0-D3(BJ) relaxations and vibrations, in the DFT code (9 atoms): 16 s on 4 vCPUs (AMD EPYC).", "single points in four functionals, with PBE0's charges and bond orders, in the DFT code (9 atoms): 31 s on 4 vCPUs (AMD EPYC).", "PBE0 single points without and with spin–orbit coupling, in the DFT code, 2 runs (32 to 41 atoms): 42 to 163 s each on 16 vCPUs (AMD EPYC).", "CCSD(T) in a triple-zeta basis, and MP2 in a quadruple-zeta one, in the DFT code, 2 runs (32 to 41 atoms): 125 to 401 s each on one H200.", "PBE0 single points without and with spin–orbit coupling, in the DFT code (9 atoms): 23 s on 4 vCPUs (AMD EPYC).", "CCSD(T) in a triple-zeta basis, and MP2 in a quadruple-zeta one, in the DFT code (9 atoms): 28 s on 8 vCPUs (AMD EPYC).", "PBE0-D3(BJ) single points of the two unrelaxed fragments, in the DFT code (32 atoms): 29 s on 16 vCPUs (AMD EPYC)."]}